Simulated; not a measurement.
{"formula": "Sr2Zn3Ga4Sn", "space_group": "P-4m2", "property": "Mössbauer parameters", "of": {"nucleus": "119Sn"}, "method": {"name": "r²SCAN", "program": "dft", "known_error": "In our tests its isomer shifts missed 27 measured ones by 0.12 mm/s on average, and its splittings were typically a quarter off, and too large for tin(II)."}, "notes": ["The parameters are for atoms at rest. Velocities are for the γ ray of 23.87 keV. The splitting has the sign of eQVzz, for the excited level's tabulated quadrupole moment Q of −132 mb (Stone, IAEA, INDC(NDS)-0833, 2021).", "The isomer shift is against CaSnO₃ or SnO₂, from the density at the nucleus by a straight line that is fitted to the measured shifts of 27 sites. How well it ranks similar crystals hasn't been tested.", "Spin–orbit coupling is left out, which can move the gradients at and beside Sn. In our tests it moved some heavy elements' by next to nothing, and Bi's in Bi₂Se₃ by over half."], "structure": {"cell": {"a": 4.342, "c": 11.256}, "sites": [["Sr", "2g", 0, 0.5, 0.2608], ["Zn", "1a", 0, 0, 0], ["Zn", "2g", 0, 0.5, 0.6279], ["Ga", "1c", 0.5, 0.5, 0.5], ["Ga", "1d", 0, 0, 0.5], ["Ga", "2g", 0, 0.5, 0.8511], ["Sn", "1b", 0.5, 0.5, 0]], "relaxed_in": "r²SCAN", "starting_structure": "a calculated one from the Alexandria database"}, "values": {"sites": {"Sn": {"isomer_shift_mm_per_s": 1.95, "quadrupole_splitting_mm_per_s": 0.81, "Vzz_1e21_V_per_m2": -9.82, "asymmetry": 0, "Vzz_axis": "along c"}}}, "ground_state": {"method": "r²SCAN", "program": "dft", "energy_above_hull_meV_per_atom": 47, "magnetic_order": "none"}, "notes_on_the_results": {"notes": ["By Löwdin's projections, Sn's valence shell holds 1.25 s and 2.76 p electrons, of which the p orbital along the axis of Vzz holds 0.93 electrons, and the two across it 0.92 each on average. These counts move charge from anions to cations, so they compare only between sites with like neighbours, and to about 0.03 electron. In our tests an imbalance of under 0.2 electron followed the gradient poorly. In a few test crystals an s electron was worth about +3.6 mm/s of shift, and a p electron −0.4."]}, "run_times": {"this_property": ["r²SCAN single point with electric field gradients (10 atoms, 1,960 k-points): 26 s on 16 vCPUs (AMD EPYC).", "r²SCAN single point with electric field gradients (10 atoms, 864 k-points): 50 s on 4 vCPUs (AMD EPYC).", "r²SCAN single point (10 atoms, 384 k-points): 37 s on 4 vCPUs (AMD EPYC).", "Together these used 13 vCPU-minutes."]}}